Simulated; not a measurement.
{"formula": "Cs2LiTaSe4", "space_group": "Fddd", "property": "Bader charges", "method": {"name": "r²SCAN+rVV10, with Bader's analysis of the density", "program": "our DFT code", "known_error": "In our tests on over 100 crystals, our DFT code's and VASP's mean charges of an element differed by 0.01 e in the median, and by about 0.3 e at most, in perchlorates, where our DFT code's match a calculation with all the electrons."}, "notes": ["A Bader charge is not an oxidation state: in a salt it's usually smaller, and in an alloy it also counts how the atoms share the space.", "Our own script averages the atoms' charges, and gives any maximum of the density on a bond between two like atoms of a non-metal or metalloid to those atoms.", "The values leave out spin–orbit coupling.", "The remaining notes are on the crystal's structure and ground state.", "The gap in r²SCAN+rVV10 is typically 20 to 30% too narrow, by our tests."], "values": {"mean_charges_e": {"Cs": 0.82, "Li": 0.87, "Ta": 1.8, "Se": -1.08}, "mean_basin_volumes_Å3": {"Cs": 40.6, "Li": 3.6, "Ta": 16.1, "Se": 43.2}}, "structure": {"origin_choice": 2, "cell": {"a": 6.119, "b": 14.143, "c": 25.299}, "sites": [["Cs", "16g", 0.125, 0.125, 0.3012], ["Li", "8a", 0.125, 0.125, 0.125], ["Ta", "8b", 0.125, 0.125, 0.625], ["Se", "32h", 0.1072, 0.2772, 0.8218]], "relaxed_in": "r²SCAN+rVV10", "starting_structure": "a calculated one from the Alexandria database"}, "ground_state": {"method": "r²SCAN+rVV10", "program": "our DFT code", "energy_above_hull_meV_per_atom": 3, "magnetic_order": "none"}, "run_times": {"this_property": ["Our DFT code, r²SCAN+rVV10 single point with Bader charges (16 atoms, 80 k-points): 22 s on 16 vCPUs (Intel Xeon)."]}}